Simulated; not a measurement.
{"formula": "Y", "space_group": "R-3m", "property": "optical response and colour of a metal", "method": {"name": "r²SCAN", "program": "dft", "known_error": "In our tests on 21 metals, its reflectance near 633 nm missed the measured one by 4 percentage points in the median, but by 19 to 28 in copper, TiN and AuAl₂, and in an earlier test by 38 in VN."}, "notes": ["The spectrum is that of independent particles, without local fields or spin–orbit coupling. The free electrons' damping isn't calculated, but taken as 0.1 eV. The transitions between bands are smeared by 0.1 eV, and their lifetimes, which would smooth peaks and dips, are left out.", "A reflectance is a flat surface's at normal incidence, and the colour is that of its mirror reflection in daylight. They and ε are means over polarisations. The film is free-standing and has that mean ε, and the sunlight is AM1.5G. The sphere is far smaller than the wavelength, and a value for a range is a mean over photon energy.", "These are the figures of the magnetic order that is given, and can change much with that order. The plasma energy and colour can be far off if the moments are false.", "The lowest plasmon is taken as the first energy at which ε₁ rises through zero with an ε₂ under 2, or under 5 if that zero is sharp. The strongest peak of energy loss can lie far higher. Over 8 eV ε₁ often grazes zero, so the plasmon can be many eV wide, and another zero could have counted. Its energy hasn't been tested against measurement.", "The remaining notes are on the crystal's structure and ground state.", "r²SCAN can give a metal moments that are too large, or that the real one lacks, and can choose the wrong order."], "structure": {"cell": {"a": 3.636, "c": 26.3}, "sites": [["Y", "3a", 0, 0, 0], ["Y", "6c", 0, 0, 0.2225]], "relaxed_in": "r²SCAN", "starting_structure": "a calculated one from the Alexandria database"}, "values": {"unscreened_plasma_energy_of_free_electrons_eV": 2.67, "least_unscreened_plasma_energy_over_polarisations_eV": 1.45, "polarisation_of_plasmon_and_onset": "across c", "lowest_plasmon_eV": 11.91, "interband_onset_eV": null, "reflectance_percent": {"450 nm": 54, "550 nm": 55, "633 nm": 54, "650 nm": 55}, "permittivity_at_633_nm": {"ε1": -2.0, "ε2": 18}, "interband_ε2": {"0.5 eV": 39, "0.75 eV": 33, "1 eV": 24, "1.25 eV": 24, "1.5 eV": 26, "2 eV": 17, "3 eV": 11, "5 eV": 3.4}, "plasmonic_quality_−ε1/ε2_at_633_nm": 0.11, "colour_CIELAB": {"L*": 78, "a*": -1, "b*": 1, "C*": 1}, "sunlight_absorbed_by_an_opaque_piece_percent": 45, "daylight_through_a_10_nm_film_percent": 27, "width_of_hyperbolic_range_eV": 0.07, "absorption_of_a_small_sphere_in_water_um2_per_um3": {"400 to 700 nm": 19, "700 to 1350 nm": 5.2}, "mean_interband_ε2_from_800_to_2500_nm": 28}, "ground_state": {"method": "r²SCAN", "program": "dft", "energy_above_hull_meV_per_atom": 4, "magnetic_order": "antiferromagnetic"}, "notes_on_the_results": {"notes": ["The free electrons' plasma energy is 2.67 eV (3.1 across c and 1.4 along c). The plasmon is given for light polarised across c, where the crystal conducts best. That polarisation's ε₁ first rises through zero at 0.57 eV, but with an ε₂ of 25 that is too damped to count as a plasmon. The lowest zero that is sharp, or has little loss, is the plasmon at 11.91 eV. By axis, the lowest plasmons are: none under 8 eV (a zero at 0.57 eV is too damped) across c and 6.56 eV (a zero at 0.14 eV is too damped) along c.", "Up to 8 eV, the mean ε₂ of the transitions between bands has local peaks of 42 at 0.6 eV and 3.9 at 7.6 eV. For light polarised across c, the ε₂ of the transitions between bands is already over 1 at 0.3 eV, the lowest energy that is looked at, so no onset is given. A clear window, in which it stays under 1 just above the plasmon, is looked for only where the plasmon lies under 5 eV.", "The absorption of a small sphere of it in water has no strong, clear peak between 0.5 and 5 eV, but rises to 106 μm² per μm³ by 5 eV. The sphere's plasmon needs ε₁ near −3.5 and a small ε₂.", "From 0.3 eV, the lowest energy that is looked at, to 0.37 eV the crystal is hyperbolic: ε₁ is negative for one polarisation and positive for another, and in both larger in size than ε₂. The loss matters least at 0.30 eV, where ε is −60 + 37i across c and 68 + 21i along c. Its upper end is set by the negative ε₁, and just beyond it ε is −25 + 26i across c.", "The remaining notes are on the crystal's structure and ground state.", "r²SCAN puts another form of this element lower, and its energy above the hull is measured from that."]}, "run_times": {"this_property": ["r²SCAN single point with independent-particle optics (3 atoms, 2,700 k-points, 61 bands, k·p interpolation between the k-points, spin-polarised): 2.8 min on 4 vCPUs (AMD EPYC)."]}}